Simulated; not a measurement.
{"material": "Pnma SrZrO₃(010) on I4₁/amd Mo₂N(001)", "what": "A dielectric film's permittivity, and the inverse capacitance of its ideal interface, calculated in r²SCAN+rVV10", "check_against_measurements": "The interface capacitance from this method failed its check against measurements, so it is only an ideal, abrupt interface's and shouldn't be taken for a real device's. On six measured capacitors it did worse than guessing, being about 60 m²/F too low for two of amorphous Al₂O₃, for which sapphire stood in, and from 7 too low to 9 too high for the others. The permittivities were far better than guessing, but also missed the bars that were set beforehand: the static one through a few crystals with soft modes, and the electronic one narrowly.", "cell": {"method": "Both lattices are from r²SCAN+rVV10 in VASP, and the electrode is strained to fit the film. This is the pair's smallest fit, whose faces needn't be those that would grow. The learned potential PET-MAD, with D3's dispersion, relaxed 32 placings and chose the endings and how the two lie. r²SCAN+rVV10 in our DFT code then relaxed the stack to 0.01 eV/Å, within any symmetry that it nearly had, and with the electrode's last 3 Å held where that potential left it. The DFT runs have no spin. It wasn't searched for unstable modes, and nothing tests whether the two would react.", "film": {"bulk_lattice_lengths_A": [5.826, 8.203, 5.782], "atoms": 70, "thickness_between_outer_atoms_A": 26.7, "plane_at_the_interface_before_relaxing": "2 Zr and 2 O"}, "electrode": {"bulk_lattice_lengths_A": [4.255, 4.255, 7.913], "atoms": 36, "thickness_between_outer_atoms_A": 10.7, "plane_at_the_interface_before_relaxing": "4 Mo and 2 N", "strain_in_the_plane": "−3.2% and −3.9%"}, "shortest_distance_across": "2.14 Å, from the electrode's Mo to the film's O"}, "definitions": "The permittivity is along the film's normal. For a film of thickness t, 1/C per area is t/(ε ε₀) plus this one interface's inverse capacitance, and a capacitor's other interface adds its own. t counts from where the film would begin if all its atoms had the density of its middle, and each Å by which that plane is moved into the film adds 11.29/ε m²/F. A negative value only means that the film acts thinner than t. The added oxide thickness is the same quantity in Å of SiO₂. The electrode's imperfect screening is included. A small part of that, the Fermi level's rise within its bands, was worked out from its levels outside the program. Here t counts from 0.79 Å above the electrode's highest atom. Our DFT code's own output counts t from the input's dielectric_boundary, midway between the two sides, and lacks that small part, so it prints another value.", "with_relaxed_ions": {"method": "r²SCAN+rVV10, on 5×5 k-points with 0.15 eV of Gaussian smearing. A charged sheet over the film draws in 3×10¹² holes per cm², and the values come from a straight line through the potential's change in the film. The ions relax in its field, at 0 K, with the film free along its normal and in shear but clamped in its plane. Constant forces cancel those that the first relaxation left. Electrons were tried first, with frozen ions, and gave no value.", "program": "Our DFT code (PAW, 500 eV)", "known_error": "The permittivity was a median of 4% from measurements at room temperature, on 39 crystals, but four of the five measured above 30 came out 18 to 110% too high. The inverse capacitance failed its check, and in trials on about 40 stacks a thicker film, a tighter relaxation or an electrode's finer k-mesh moved it by up to 0.8 m²/F, but for one that then fell into another structure.", "warnings": ["Some of these results are doubtful; see the notes after them."], "errors_from_the_lines_bend_and_any_leak_alone": {"permittivity": 0.4, "inverse_capacitance_m2_per_F": 0.05}, "static_permittivity": 34.5, "inverse_interface_capacitance_m2_per_F": -0.4, "added_oxide_thickness_A": -0.1, "notes_on_the_results": {"warnings": ["The gate stack's results may be inaccurate because the permittivity varies by 1.1% near the middle of the film. Use a thicker film of one material.", "So high a permittivity rests on a soft mode, and is very sensitive to the lattice and the temperature."]}}, "with_frozen_ions": {"method": "r²SCAN+rVV10, on 5×5 k-points with 0.15 eV of Gaussian smearing. A charged sheet over the film draws in 3×10¹² holes per cm², and the values come from a straight line through the potential's change in the film. The ions are frozen. Electrons were tried first, with frozen ions, and gave no value.", "program": "Our DFT code (PAW, 500 eV)", "known_error": "The permittivity was 5% too high on average, against 36 measured crystals. This inverse capacitance wasn't compared with measurements. A k-mesh twice as fine moved it by up to 0.3 m²/F on ten electrodes. VASP repeated it within 0.5 on five of the six stacks that had a value in both codes.", "errors_from_the_lines_bend_and_any_leak_alone": {"permittivity": 0.005, "inverse_capacitance_m2_per_F": 0.05}, "electronic_permittivity": 4.25, "inverse_interface_capacitance_m2_per_F": -1.9, "added_oxide_thickness_A": -0.7}, "bulk_crystal": {"method": "The dielectric response of the film's bulk crystal in r²SCAN+rVV10, along the film's normal, at 0 K and in a fixed cell", "program": "our DFT code", "known_error": "Against measurements, the electronic value was 5% too high on average (41 crystals). The static one was a median of 5% off (43), but up to 60% too high where a mode is soft, and over three times too high in rutile.", "pressure_at_this_lattice_GPa": -0.5, "static_permittivity": 36.0, "electronic_permittivity": 4.25}, "structure": {"about": "As relaxed above. The first 70 atoms are the film's.", "cell_in_the_plane_A": [[5.782, 0.0], [0.0, 5.826]], "symbols": "Sr Sr O O O O Zr Zr O O Sr Sr O O O O Zr Zr O O Sr Sr O O O O Zr Zr O O Sr Sr O O O O Zr Zr O O Sr Sr O O O O Zr Zr O O Sr Sr O O O O Zr Zr O O Sr Sr O O O O Zr Zr O O Mo N Mo Mo N Mo Mo N Mo Mo N Mo Mo N Mo Mo N Mo Mo N Mo Mo N Mo Mo N Mo Mo N Mo Mo N Mo Mo N Mo", "positions_A": "2.99 0.22 45.21; 5.65 3.14 45.21; 3.25 2.73 45.37; 5.39 5.64 45.37; 1.14 1.74 43.61; 1.72 4.65 43.61; 0.00 0.01 43.37; 2.86 2.92 43.37; 4.60 4.07 43.07; 4.04 1.16 43.07; 2.90 5.63 41.26; 5.74 2.72 41.26; 2.47 3.01 41.28; 0.39 0.09 41.28; 4.11 1.22 39.54; 4.54 4.14 39.54; 2.88 2.90 39.23; -0.02 -0.02 39.23; 1.65 4.57 38.92; 1.22 1.66 38.92; 2.84 0.16 37.18; 0.02 3.08 37.18; 3.31 2.79 37.18; 5.34 5.70 37.18; 1.22 1.65 35.46; 1.64 4.56 35.46; -0.01 -0.02 35.14; 2.88 2.90 35.14; 4.53 4.15 34.81; 4.11 1.23 34.81; 2.92 5.63 33.09; 5.73 2.72 33.09; 2.44 3.01 33.09; 0.42 0.09 33.09; 4.12 1.23 31.37; 4.53 4.15 31.37; 2.88 2.90 31.05; -0.01 -0.02 31.05; 1.64 4.56 30.72; 1.23 1.65 30.72; 2.84 0.16 29.00; 0.03 3.08 29.00; 3.32 2.79 29.00; 5.33 5.70 29.00; 1.23 1.65 27.28; 1.64 4.56 27.28; -0.02 -0.01 26.96; 2.88 2.90 26.96; 4.53 4.15 26.62; 4.11 1.23 26.62; 2.92 5.63 24.89; 5.73 2.71 24.89; 2.45 3.01 24.91; 0.41 0.10 24.91; 4.08 1.21 23.11; 4.56 4.12 23.14; 2.85 2.89 22.86; 0.01 5.80 22.87; 1.71 4.64 22.58; 1.15 1.72 22.56; 2.90 0.07 20.73; 5.74 2.99 20.72; 3.18 2.86 20.81; 5.46 5.73 20.81; 1.43 1.46 18.90; 1.43 4.37 18.85; 5.75 0.01 18.77; 2.89 2.92 18.77; 4.31 4.38 18.70; 4.33 1.46 18.72; 2.93 5.80 6.37; 4.31 1.49 6.00; 2.87 2.93 6.36; 1.45 1.47 8.13; 2.87 0.00 8.41; 1.42 4.39 8.26; 2.88 2.92 10.46; 1.43 1.47 10.29; 2.87 0.01 10.60; 4.32 1.47 12.31; 2.87 2.92 12.66; 4.32 4.38 12.44; 2.87 0.01 14.64; 4.32 1.47 14.41; 2.87 2.92 14.81; 1.43 1.47 16.56; 2.87 0.01 16.74; 1.43 4.38 16.60; 0.04 2.89 6.37; 1.42 4.41 6.00; 5.76 0.02 6.36; 4.34 4.38 8.13; 5.77 2.92 8.41; 4.31 1.48 8.26; 5.77 0.01 10.46; 4.32 4.38 10.29; 5.77 2.92 10.60; 1.43 4.38 12.31; 5.77 0.01 12.66; 1.43 1.47 12.44; 5.77 2.92 14.64; 1.43 4.38 14.43; -0.01 0.02 14.81; 4.32 4.38 16.54; 5.77 2.92 16.74; 4.32 1.47 16.58"}, "run_times": ["structure search with the learned potential PET-MAD and D3 (106 atoms): 314 s on 16 vCPUs (AMD EPYC).", "r²SCAN+rVV10 relaxation of the stack in our DFT code (106 atoms): 543 s on 16 vCPUs (AMD EPYC).", "r²SCAN+rVV10 gating of the stack with frozen ions in our DFT code, 2 runs (106 atoms): 772 to 1,100 s each on 16 vCPUs (AMD EPYC).", "r²SCAN+rVV10 gating of the stack with relaxed ions in our DFT code (106 atoms): 2,649 s on 32 vCPUs (AMD EPYC).", "r²SCAN+rVV10 dielectric response of the bulk crystal in our DFT code (20 atoms): 129 s on 16 vCPUs (AMD EPYC)."]}